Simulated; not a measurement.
{"formula": "Eu3S4", "space_group": "I-43d", "property": "a calculation that gave no result", "of": "relaxed structure and ground state", "method": {"name": "r²SCAN", "program": "ABINIT 10.8.3", "in_general": "The crystal is relaxed with density functional theory in ABINIT, a plane-wave PAW code, using r²SCAN, a meta-GGA functional, with spin. DFT starts from a learned potential's guess (PET-MAD or PET-OMat) where that lies near the starting structure, and from the starting structure too where the guess goes far. A few collinear magnetic orders are tried wherever a moment survives, and the relaxation keeps the starting symmetry unless such an order lowers it. All this is at 0 K, for perfectly ordered crystals, without zero-point energy, spin–orbit coupling, a Hubbard U or long-range dispersion forces. ABINIT's PAW files are the JTH set, which was made with PBE."}, "notes": ["Its times may leave out other runs that it had begun."], "structure": {"relaxed_in": null, "starting_structure": "a measured one from the Crystallography Open Database", "before_relaxation": {"space_group": "I-43d", "cell": {"a": 8.527}, "sites": [["Eu", "12a", 0.375, 0, 0.25], ["S", "16c", 0.0721, 0.0721, 0.0721]]}}, "notes_on_the_results": {"notes": ["It was stopped before it finished."]}, "run_times": {"this_calculation": ["ABINIT, r²SCAN single point, 15 runs (14 atoms, spin-polarised): from 8.3 min to 4.3 h (both of those: 3×3×3 k-mesh, light settings) on 16 vCPUs, summing to 24 h.", "The learned potential PET-OMat, finite-difference Hessian to precondition DFT's relaxation, 6 runs (14 atoms): 8 to 10 s each on 4 vCPUs, summing to 58 s.", "ABINIT, r²SCAN relaxation, 3 runs (14 atoms, 4×4×4 k-mesh, spin-polarised): from 44 min (3 steps) to 1.9 h (4 steps) on 16 vCPUs, summing to 3.8 h.", "ABINIT, r²SCAN single point, unfinished, 6 runs (spin-polarised): from 8.0 h (28 atoms, 54 k-points, light settings) to 8.0 h (14 atoms, 192 k-points) on 16 vCPUs, summing to 48 h.", "ABINIT, r²SCAN single point, with its SCF unconverged, 2 runs (14 atoms, 3×3×3 k-mesh, spin-polarised, light settings): 5.1 to 6.0 h each on 16 vCPUs (AMD EPYC).", "ABINIT, check of an input that wasn't run, unfinished, 2 runs: 1 to 2 s each on 16 vCPUs (AMD EPYC).", "ABINIT, r²SCAN relaxation, with its SCF unconverged, 2 runs (14 atoms, 4×4×4 k-mesh, spin-polarised): 6.2 to 6.3 h each on 16 vCPUs (AMD EPYC).", "ABINIT, r²SCAN relaxation, unfinished, 2 runs (14 atoms, spin-polarised): 8.0 h (4×4×4 k-mesh) and 8.0 h (175 k-points) on 16 vCPUs.", "Together these used 1854 vCPU-hours."]}}